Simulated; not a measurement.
{"formula": "ZrSe2Br2", "space_group": "P-1", "property": "orbital make-up of the electronic states", "method": {"name": "r²SCAN+rVV10, with Löwdin's projections of the states", "program": "our DFT code", "known_error": "In our tests on 61 crystals, our DFT code and VASP agreed within 0.05 eV on a centre and 1 point on a share nine times in ten, but another choice of orbitals often changes a share by 10 to 60% of itself, and typically moves a centre by 0.1 eV, or by 0.3 for an early metal's d and 0.7 for a metal's p."}, "notes": ["Our DFT code projects the states on free atoms' orbitals, made orthogonal by Löwdin's method, and our own script averages over energy, so counts and shares are approximate.", "A shell's centre is the mean energy of the middle 80% of its filled states, over all its element's atoms, and its marks are the means around their 10% and 90% points. Its count includes its share of the bonds, so a formally empty shell has one too.", "Energies are from the valence-band top, and states are counted down to −17 eV. A shell may have gaps between its marks, so its centre is a mean and needn't be a level. Weight in a distant band can pull a mark far out, and the centre too.", "The shares of the highest filled and the lowest empty state are means over any states that are degenerate with them. Those within 0.3 eV can differ, since a flatter band nearby can outweigh that state.", "The rest of the states lies in shells that aren't named, such as most elements' outer s, or in no orbital, as between the atoms. Most metals' empty p shells aren't projected on, so their neighbours' counts and shares take in part of that weight.", "These states are calculated without spin–orbit coupling, which would split Br 4p and Se 4p.", "The remaining notes are on the crystal's structure and ground state.", "The gap in r²SCAN+rVV10 is typically 20 to 30% too narrow, by our tests."], "structure": {"cell": {"a": 6.796, "b": 7.089, "c": 7.319, "alpha": 67.98, "beta": 68.22, "gamma": 61.37}, "sites": [["Zr", "2i", 0.1392, 0.2179, 0.0011], ["Se", "2i", 0.0787, 0.5836, 0.6758], ["Se", "2i", 0.2556, 0.468, 0.1191], ["Br", "2i", 0.1762, 0.9847, 0.7596], ["Br", "2i", 0.4056, 0.8578, 0.2406]], "relaxed_in": "r²SCAN+rVV10", "starting_structure": "a calculated one from the Alexandria database"}, "values": {"filled_shells": {"Zr 4d": {"electrons_per_atom": 2.7, "centre_eV": null, "lower_mark_eV": null, "upper_mark_eV": -0.6}, "Se 4p": {"electrons_per_atom": 4.2, "centre_eV": -2.76, "lower_mark_eV": -5.4, "upper_mark_eV": -0.6}, "Br 4p": {"electrons_per_atom": 5.3, "centre_eV": -2.79, "lower_mark_eV": -4.4, "upper_mark_eV": -1.4}}, "shares_within_0.3_eV_of_the_valence_band_top_percent": {"Se 4p": 69, "Zr 4d": 19, "Br 4p": 11, "the rest": 1}, "shares_within_0.3_eV_of_the_conduction_band_bottom_percent": {"Zr 4d": 74, "Se 4p": 14, "Br 4p": 9, "the rest": 4}, "shares_of_the_highest_filled_state_percent": {"Se 4p": 68, "Br 4p": 16, "Zr 4d": 15, "the rest": 1}, "shares_of_the_lowest_empty_state_percent": {"Zr 4d": 80, "Se 4p": 10, "Br 4p": 6, "the rest": 3}}, "ground_state": {"method": "r²SCAN+rVV10", "program": "our DFT code", "energy_above_hull_meV_per_atom": 0, "magnetic_order": "none"}, "notes_on_the_results": {"notes": ["Part of Zr 4d lies far down, among the s bands, which pull its lower mark down to −9.9 eV, and can pull its centre too, which comes out at −3.01 eV, so neither is given as a value."]}, "run_times": {"this_property": ["Our DFT code, r²SCAN+rVV10 single point with density of states (10 atoms, 80 k-points, 810-point k-mesh for the density of states): 24 s on 16 vCPUs (AMD EPYC)."]}}